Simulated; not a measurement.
{"formula": "BaSr(CO3)2", "space_group": "C2/c", "property": "orbital make-up of the electronic states", "method": {"name": "r²SCAN, with Löwdin's projections of the states", "program": "our DFT code", "known_error": "In our tests on 61 crystals, our DFT code and VASP agreed within 0.05 eV on a centre and 1 point on a share nine times in ten, but another choice of orbitals often changes a share by 10 to 60% of itself, and typically moves a centre by 0.1 eV, or by 0.3 for an early metal's d and 0.7 for a metal's p."}, "notes": ["Our DFT code projects the states on free atoms' orbitals, made orthogonal by Löwdin's method, and our own script averages over energy, so counts and shares are approximate.", "A shell's centre is the mean energy of the middle 80% of its filled states, over all its element's atoms, and its marks are the means around their 10% and 90% points. Its count includes its share of the bonds, so a formally empty shell has one too.", "What a shell has below the lowest energy that is counted, as in the 2s bands of N, O and F, is left out, so its count can be short.", "Energies are from the valence-band top, and states are counted down to −12 eV, or −17 for Ba 5p. A shell may have gaps between its marks, so its centre is a mean and needn't be a level. Weight in a distant band can pull a mark far out, and the centre too.", "The shares of the highest filled and the lowest empty state are means over any states that are degenerate with them. Those within 0.3 eV can differ, since a flatter band nearby can outweigh that state.", "The rest of the states lies in shells that aren't named, such as most elements' outer s, or in no orbital, as between the atoms. At the lowest empty state it is so large that the named shells are a poor description. Most metals' empty p shells aren't projected on, so their neighbours' counts and shares take in part of that weight.", "The empty d shells of Ba and Sr are projected on for the shares, and not for the counts.", "The d shells of Ba and Sr are wide enough to take in part of the neighbours' states, so their weight in the filled states can be too high.", "These states are calculated without spin–orbit coupling, which would split Ba 5p.", "The remaining notes are on the crystal's structure and ground state.", "The gap in r²SCAN is typically 20 to 30% too narrow, by our tests."], "structure": {"cell": {"a": 8.672, "b": 10.243, "c": 7.024, "beta": 111.14}, "sites": [["Ba", "4e", 0, 0.1452, 0.25], ["Sr", "4e", 0, 0.5985, 0.25], ["C", "8f", 0.2475, 0.3802, 0.28], ["O", "8f", 0.1074, 0.3809, 0.1302], ["O", "8f", 0.1711, 0.2266, 0.6656], ["O", "8f", 0.1997, 0.0135, 0.6187]], "relaxed_in": "r²SCAN", "starting_structure": "a calculated one from the Alexandria database"}, "values": {"filled_shells": {"Ba 5p": {"electrons_per_atom": 6.0, "centre_eV": -10.72, "lower_mark_eV": -10.8, "upper_mark_eV": -9.5}, "C 2p": {"electrons_per_atom": 1.4, "centre_eV": -5.83, "lower_mark_eV": -6.2, "upper_mark_eV": -5.5}, "O 2p": {"electrons_per_atom": 4.9, "centre_eV": -3.01, "lower_mark_eV": -6.8, "upper_mark_eV": -0.7}}, "shares_within_0.3_eV_of_the_valence_band_top_percent": {"O 2p": 98, "Ba 5d": 1, "Sr 4d": 1, "the rest": 1}, "shares_within_0.3_eV_of_the_conduction_band_bottom_percent": {"C 2p": 32, "O 2p": 18, "Sr 4d": 16, "Ba 5d": 11, "the rest": 23}, "shares_of_the_highest_filled_state_percent": {"O 2p": 99, "Ba 5d": 1, "the rest": 1}, "shares_of_the_lowest_empty_state_percent": {"C 2p": 9, "Ba 5d": 6, "O 2p": 4, "Sr 4d": 1, "the rest": 80}}, "ground_state": {"method": "r²SCAN", "program": "our DFT code", "energy_above_hull_meV_per_atom": 15, "magnetic_order": "none"}, "notes_on_the_results": {"notes": ["The highest energy at which Ba 5p holds most of the states is −10.56 eV, and the next band begins 2.40 eV above that."]}, "run_times": {"this_property": ["Our DFT code, r²SCAN single point with density of states, 2 runs (20 atoms, 4×4×4 k-mesh, 9×9×9 k-mesh for the density of states): 49 to 50 s each on 16 vCPUs (AMD EPYC).", "Of these, the runs added for the analysis of the shells (methods run: r²SCAN) used 13 vCPU-minutes.", "Of these, the runs added for the analysis of the band edges (methods run: r²SCAN) used 13 vCPU-minutes.", "A calculation may also rest on runs that weren't added for it."]}}